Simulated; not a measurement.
{"formula": "Na2CuSe2", "space_group": "Cmc2_1", "property": "optical response and colour of a metal", "method": {"name": "r²SCAN", "program": "dft", "known_error": "In our tests on 21 metals, its reflectance near 633 nm missed the measured one by 4 percentage points in the median, but by 19 to 28 in copper, TiN and AuAl₂, and in an earlier test by 38 in VN."}, "notes": ["The spectrum is that of independent particles, without local fields or spin–orbit coupling. The free electrons' damping isn't calculated, but taken as 0.1 eV. The transitions between bands are smeared by 0.1 eV, and their lifetimes, which would smooth peaks and dips, are left out.", "A reflectance is a flat surface's at normal incidence, and the colour is that of its mirror reflection in daylight. They and ε are means over polarisations. The film is free-standing and has that mean ε, and the sunlight is AM1.5G. The sphere is far smaller than the wavelength, and a value for a range is a mean over photon energy. The dip is the lowest clear local minimum from 390 to 750 nm, and its place is only rough.", "r²SCAN puts the filled d bands of Cu too high, so any transitions from them begin too low, in a true metal by some tenths of an eV.", "The lowest plasmon is taken as the first energy at which ε₁ rises through zero with an ε₂ under 2, or under 5 if that zero is sharp. The strongest peak of energy loss can lie far higher."], "values": {"unscreened_plasma_energy_of_free_electrons_eV": 2.15, "least_unscreened_plasma_energy_over_polarisations_eV": 1.21, "polarisation_of_plasmon_and_onset": "along a", "lowest_plasmon_eV": 1.71, "interband_onset_eV": null, "width_of_clear_window_above_plasmon_eV": 0.12, "reflectance_percent": {"450 nm": 6, "550 nm": 10, "633 nm": 15, "650 nm": 16}, "permittivity_at_633_nm": {"ε1": 1.6, "ε2": 2.9}, "dip_in_reflectance": {"wavelength_nm": 460, "reflectance_percent": 5}, "interband_ε2": {"0.5 eV": 13, "0.75 eV": 12, "1 eV": 5.1, "1.25 eV": 2.0, "1.5 eV": 0.84, "2 eV": 2.6, "3 eV": 0.49, "5 eV": 4.5}, "colour_CIELAB": {"L*": 38, "a*": 5, "b*": 11, "C*": 13}, "sunlight_absorbed_by_an_opaque_piece_percent": 70, "daylight_through_a_10_nm_film_percent": 81, "width_of_hyperbolic_range_eV": 0.36, "absorption_of_a_small_sphere_in_water_um2_per_um3": {"400 to 700 nm": 9.4, "700 to 1350 nm": 22}, "mean_interband_ε2_from_800_to_2500_nm": 6.4}, "structure": {"cell": {"a": 4.079, "b": 15.407, "c": 7.074}, "sites": [["Na", "4a", 0, 0.0375, 0], ["Na", "4a", 0, 0.2042, 0.3119], ["Cu", "4a", 0, 0.4121, 0.138], ["Se", "4a", 0, 0.1638, 0.7098], ["Se", "4a", 0, 0.4424, 0.7953]], "relaxed_in": "r²SCAN", "starting_structure": "a calculated one from the Alexandria database"}, "ground_state": {"method": "r²SCAN", "program": "dft", "energy_above_hull_meV_per_atom": 56, "magnetic_order": "none"}, "notes_on_the_results": {"notes": ["The free electrons' plasma energy is 2.15 eV (3.0 along a, 1.2 along b and 1.8 along c). The plasmon is given for light polarised along a, where the crystal conducts best. With the transitions between bands, the lowest plasmon lies at 1.71 eV, where that polarisation's ε₁ rises through zero and ε₂, with the free electrons' part, is 0.80. By axis, the lowest plasmons are: 1.71 eV along a, 1.53 eV (a zero at 0.48 eV is too damped) along b and 1.19 eV along c.", "Up to 8 eV, the mean ε₂ of the transitions between bands has local peaks of 3.0 at 1.9 eV and 6.3 at 7.0 eV. For light polarised along a, the ε₂ of the transitions between bands is already over 1 at 0.3 eV, the lowest energy that is looked at, so no onset is given. But it falls under 1 higher up. Counting only energies below 5 eV, it stays there longest from 2.52 eV, and that stretch ends at 3.94 eV. It stays under 1 from the plasmon up to 1.83 eV, which is a clear window of 0.12 eV.", "At 633 nm, by axis, ε is 1.0 + 1.3i along a, 1.7 + 2.5i along b and 2.2 + 4.9i along c. Depending on the polarisation, it reflects 7% along a, 14% along b and 24% along c, a contrast of 17 points.", "Between 0.5 and 5 eV, a small sphere of it in water absorbs with its most prominent peak at 1.39 eV, where its cross-section for each volume is 84 μm² per μm³ and ε is −3.5 + 0.78i for the polarisation that absorbs most. The sphere's plasmon needs ε₁ near −3.5 and a small ε₂.", "From 1.27 eV to 1.63 eV the crystal is hyperbolic: ε₁ is negative for one polarisation and positive for another, and in both larger in size than ε₂. The loss matters least at 1.51 eV, where ε is −2.0 + 0.74i along a, −0.31 + 0.68i along b and 4.0 + 1.5i along c. Its lower end is set by the positive ε₁, and just beyond it ε is 1.1 + 1.2i along c. Its upper end is set by the negative ε₁, and just beyond it ε is −0.62 + 0.65i along a."]}, "run_times": {"this_property": ["r²SCAN single point with independent-particle optics (10 atoms, 270 k-points, 133 bands, k·p interpolation between the k-points): 3.6 min on 4 vCPUs (Intel Xeon)."]}}